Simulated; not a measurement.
{"material": "amorphous SiO₂/largely crystalline HfO₂ with an oxide layer of 50% Ga and 50% Sc", "family": "dipole layers between amorphous silica and largely crystalline hafnia", "design": {"dopant": "Ga", "codopant": "Sc", "share": 50}, "added_cations_1e14_per_cm2": {"Ga": 3.63, "Sc": 3.63}, "method": "Learned potentials made this structure. NEP89 quenched the two films, and PET-MAD relaxed them, and then, with every mass set to 25 u, melted the middle of the stack at 5000 K, held it at 3200 K for 4.5 ps, cooled it to 1400 K in 9 ps and then to 100 K, and relaxed it. r²SCAN at 500 eV (PAW, Γ point, dipole correction) then relaxed it for up to 12 steps, towards 0.12 eV/Å. Atoms tagged 0 stayed where the potentials put them, and those tagged 2 moved as one body. The undoped stacks' and crystalline oxides' values were calculated beforehand in the DFT code, with the same PAW files. A threshold shift is the vacuum step of a blank, which is the same stack with a layer of HfO₂, less this stack's.", "check_against_measurements": "This method missed its check: for six elements, differences between mean shifts were 0.32 V off, where 0.25 was allowed and predicting no change gives 0.44. That supports a large change's direction, and not its size. The other quantities are unchecked. No measured shift was compared for Ga. Measured with Sc alone, in other stacks: −0.05 V for a whole film of its oxide, with fixed charge taken out (Adachi et al., ECS Transactions 11(4), 157, 2007).", "limits": "There is no silicon channel, gate metal or fixed charge, and the layer was put at the interface by hand. The potentials have no explicit long-range electrostatics. PET-MAD's energies favour large dipoles more than r²SCAN's do, so it probably exaggerates differences between layers. The slab's free faces can set its gap. The melt's height is fixed by an assumed volume for each oxide, which the added thickness mostly repeats.", "note": "This is one small glass. Its step scatters from glass to glass by 0.6 to 1.2 V, depending on the layer, so only the mean of many is a prediction. A state's shares are as the DFT code divides it among the atoms, and another division would give other shares.", "zero_of_the_shifts": "The blank only adds HfO₂ to HfO₂, which should shift nothing, yet its vacuum step lies 0.26 ± 0.05 V from that of the stack with no layer, for an unknown cause. So the zero of these shifts is unsure by about that much, and those from the blank were mostly more negative than the measured ones. This layer's mean shift is negative from the blank and positive from the stack with no layer, so the calculation doesn't show which way it moves a threshold.", "threshold_shift_of_all_cells_V": {"mean": -0.052, "standard_error": 0.061, "cells": 126, "mean_from_the_stack_with_no_layer": 0.207}, "r2SCAN": {"vacuum_step_hafnia_less_silica_eV": -0.56, "slab_gap_eV": 3.941, "highest_filled_state_shares": {"Si": 0.0, "O": 0.96, "Hf": 0.04, "Sc": 0.0, "Ga": 0.0}, "lowest_empty_state_shares": {"Si": 0.03, "O": 0.4, "Hf": 0.21, "Sc": 0.32, "Ga": 0.05}, "threshold_shift_V": -1.056, "largest_force_left_eV_per_angstrom": 0.099, "dopants": {"Ga": {"effective_coordination_number": 3.98, "oxygen_bond_angstrom": 1.853, "share_of_its_oxygens_on_Si": 0.14, "share_of_its_oxygens_on_Hf": 0.79}, "Sc": {"effective_coordination_number": 4.88, "oxygen_bond_angstrom": 2.098, "share_of_its_oxygens_on_Si": 0.11, "share_of_its_oxygens_on_Hf": 0.89}}, "Si_O_Si_bridges": 45, "oxygens_on_one_Si": 6, "O_O_bonds": 0}, "structure_from_the_learned_potentials": {"cell_angstrom": [10.5, 10.5, 28.0], "elements": "Si O Si O O O O O O Si O O O O Si Si O Si O Si O O O O Si O Si Si O O Si O O Si Si Si O O O Si O Si O O O Si Si Si Si O O O O O O O O O O O Si Si O O Si O O Si O O O O Hf O O O O O O O O O O O Hf Hf Hf O Hf O O O O O Hf Hf O O Hf O Hf O O O Hf O O O O Hf Hf O O Hf O O O O Hf Hf O O Hf Hf O O Hf O O Hf O O O Hf Hf O O O Hf O Hf O Hf O O Sc O Ga O Ga O O O Sc Sc O O O Ga Ga O Sc O O", "tags": "11101010110010101110000110000110000010011010110111100110111000100001110011112122211211121222111221212222121122212221211121121112211112211221222211111111111111111111", "positions_angstrom": [[4.496, 9.056, 11.14], [0.06, 1.648, 10.727], [1.024, 9.17, 12.394], [9.895, 1.526, 6.109], [6.219, 2.991, 12.35], [2.95, 8.216, 5.387], [4.578, 8.156, 12.448], [3.954, 6.67, 8.811], [8.855, 2.717, 12.325], [10.309, 2.002, 12.367], [7.539, 0.433, 5.34], [5.524, 9.154, 5.312], [1.258, 7.756, 11.621], [8.316, 4.594, 7.752], [9.05, 8.95, 10.75], [4.426, 3.384, 8.634], [7.717, 5.146, 12.102], [7.227, 4.532, 8.926], [2.46, 1.906, 10.313], [0.412, 2.685, 6.652], [1.203, 8.597, 7.298], [1.874, 0.763, 8.276], [1.94, 2.366, 6.235], [7.361, 5.976, 9.67], [8.265, 6.222, 11.003], [10.326, 4.081, 6.087], [7.068, 9.426, 5.782], [8.041, 10.284, 8.381], [0.317, 2.795, 8.281], [5.561, 8.552, 9.969], [3.11, 1.045, 11.537], [9.375, 7.399, 7.332], [2.1, 6.208, 6.881], [9.219, 7.242, 5.715], [4.06, 9.236, 6.041], [2.875, 1.327, 7.086], [0.976, 2.916, 13.096], [3.12, 4.274, 8.306], [8.546, 5.795, 5.39], [7.621, 3.554, 11.723], [1.974, 10.498, 12.062], [1.636, 7.568, 6.108], [8.136, 7.783, 11.407], [5.764, 4.244, 8.281], [7.593, 3.441, 10.095], [4.692, 3.365, 11.852], [8.265, 1.59, 6.217], [4.272, 8.212, 9.005], [0.9, 6.349, 10.86], [4.652, 3.193, 10.24], [8.041, 10.008, 9.993], [0.289, 7.352, 5.182], [3.415, 0.221, 6.042], [9.835, 5.903, 10.842], [3.211, 8.815, 10.105], [9.588, 9.929, 8.046], [2.454, 8.689, 17.432], [4.482, 0.16, 11.383], [9.97, 9.594, 11.926], [7.849, 1.303, 7.796], [10.303, 8.498, 8.095], [2.657, 5.803, 8.356], [1.444, 6.205, 9.338], [7.112, 9.356, 7.414], [8.732, 4.411, 6.208], [4.313, 8.902, 7.592], [8.168, 8.371, 5.18], [1.097, 1.782, 9.395], [1.242, 8.918, 13.947], [10.115, 8.252, 9.695], [4.19, 2.051, 7.732], [7.878, 3.098, 5.716], [6.322, 2.379, 18.697], [4.252, 4.804, 12.386], [0.664, 5.69, 19.161], [5.838, 1.047, 17.243], [0.615, 4.221, 22.818], [4.69, 3.433, 18.413], [4.116, 4.221, 22.819], [0.616, 9.47, 22.819], [9.368, 1.812, 20.809], [3.73, 0.522, 18.822], [0.773, 0.544, 19.055], [7.616, 9.469, 22.818], [6.111, 8.194, 15.327], [2.217, 7.074, 18.698], [6.019, 6.96, 18.479], [4.118, 9.469, 22.819], [0.464, 9.707, 17.533], [5.867, 9.787, 20.999], [5.865, 1.814, 20.81], [9.368, 9.786, 20.998], [7.304, 7.111, 16.55], [10.275, 0.98, 13.716], [9.204, 6.765, 15.377], [2.366, 8.319, 22.39], [4.113, 7.029, 22.756], [2.122, 3.135, 17.867], [9.367, 3.07, 22.392], [10.391, 2.97, 16.087], [4.117, 5.654, 21.289], [7.619, 4.22, 22.82], [7.619, 7.028, 22.759], [4.118, 1.78, 22.766], [9.286, 6.94, 18.735], [2.366, 4.538, 21.0], [2.394, 3.644, 15.225], [1.628, 0.411, 16.366], [9.368, 4.534, 20.997], [5.867, 3.069, 22.392], [9.368, 8.318, 22.39], [7.489, 0.674, 19.186], [0.617, 7.028, 22.763], [4.118, 0.407, 21.293], [2.361, 7.065, 20.805], [4.109, 6.434, 19.141], [0.618, 1.779, 22.765], [5.556, 8.837, 17.505], [1.296, 1.95, 15.097], [1.688, 4.866, 13.622], [2.368, 1.817, 20.811], [2.293, 5.782, 17.069], [7.324, 10.022, 17.646], [2.367, 3.071, 22.394], [0.402, 8.23, 18.916], [0.096, 8.04, 16.217], [3.9, 10.205, 16.887], [5.868, 4.537, 21.001], [5.868, 7.062, 20.807], [3.784, 4.221, 16.879], [7.56, 5.837, 19.172], [3.891, 1.077, 15.453], [6.656, 10.122, 15.341], [7.618, 0.404, 21.292], [0.616, 5.656, 21.289], [9.13, 10.295, 16.719], [5.872, 6.473, 14.236], [7.617, 1.778, 22.761], [0.618, 0.407, 21.292], [0.199, 5.837, 14.387], [7.619, 5.654, 21.29], [9.37, 7.062, 20.807], [5.867, 8.319, 22.389], [2.368, 9.79, 21.002], [8.233, 8.332, 14.471], [0.699, 4.516, 17.403], [9.614, 5.737, 17.144], [8.53, 3.2, 15.98], [4.086, 8.674, 15.393], [4.431, 6.464, 13.108], [5.266, 3.63, 15.509], [7.863, 8.402, 18.71], [2.938, 6.357, 14.191], [5.783, 1.67, 15.243], [8.663, 10.385, 14.72], [3.685, 2.24, 12.514], [7.842, 1.807, 14.997], [1.644, 5.217, 11.708], [2.268, 1.652, 18.911], [6.328, 5.181, 15.53], [7.696, 3.2, 17.622], [2.135, 7.854, 15.321], [8.08, 4.832, 15.176], [5.217, 5.773, 16.948]]}, "structure_after_r2SCAN": {"cell_angstrom": [10.5, 10.5, 28.0], "elements": "Si O Si O O O O O O Si O O O O Si Si O Si O Si O O O O Si O Si Si O O Si O O Si Si Si O O O Si O Si O O O Si Si Si Si O O O O O O O O O O O Si Si O O Si O O Si O O O O Hf O O O O O O O O O O O Hf Hf Hf O Hf O O O O O Hf Hf O O Hf O Hf O O O Hf O O O O Hf Hf O O Hf O O O O Hf Hf O O Hf Hf O O Hf O O Hf O O O Hf Hf O O O Hf O Hf O Hf O O Sc O Ga O Ga O O O Sc Sc O O O Ga Ga O Sc O O", "tags": "11101010110010101110000110000110000010011010110111100110111000100001110011112122211211121222111221212222121122212221211121121112211112211221222211111111111111111111", "positions_angstrom": [[4.355, 9.087, 11.143], [-0.063, 1.533, 10.64], [0.933, 9.166, 12.385], [9.895, 1.526, 6.109], [6.139, 3.054, 12.327], [2.95, 8.216, 5.387], [4.348, 8.185, 12.462], [3.954, 6.67, 8.811], [8.758, 2.697, 12.258], [10.159, 1.895, 12.274], [7.539, 0.433, 5.34], [5.524, 9.154, 5.312], [1.228, 7.754, 11.604], [8.316, 4.594, 7.752], [9.006, 8.932, 10.71], [4.426, 3.384, 8.634], [7.709, 5.165, 12.075], [7.216, 4.548, 8.911], [2.34, 1.934, 10.369], [0.412, 2.685, 6.652], [1.203, 8.597, 7.298], [1.874, 0.763, 8.276], [1.94, 2.366, 6.235], [7.321, 5.999, 9.633], [8.228, 6.227, 10.96], [10.326, 4.081, 6.087], [7.068, 9.426, 5.782], [8.041, 10.284, 8.381], [0.317, 2.795, 8.281], [5.475, 8.576, 10.029], [3.015, 1.092, 11.589], [9.375, 7.399, 7.332], [2.1, 6.208, 6.881], [9.219, 7.242, 5.715], [4.06, 9.236, 6.041], [2.875, 1.327, 7.086], [0.851, 2.807, 12.95], [3.12, 4.274, 8.306], [8.546, 5.795, 5.39], [7.548, 3.582, 11.704], [1.9, 10.508, 12.118], [1.636, 7.568, 6.108], [8.095, 7.778, 11.374], [5.764, 4.244, 8.281], [7.548, 3.463, 10.08], [4.644, 3.4, 11.746], [8.265, 1.59, 6.217], [4.236, 8.221, 9.01], [0.857, 6.358, 10.819], [4.65, 3.004, 10.18], [7.996, 9.998, 9.978], [0.289, 7.352, 5.182], [3.415, 0.221, 6.042], [9.795, 5.908, 10.772], [3.123, 8.846, 10.047], [9.588, 9.929, 8.046], [1.95, 8.643, 17.232], [4.37, 0.184, 11.414], [9.917, 9.596, 11.858], [7.849, 1.303, 7.796], [10.303, 8.498, 8.095], [2.657, 5.803, 8.356], [1.435, 6.232, 9.312], [7.112, 9.356, 7.414], [8.732, 4.411, 6.208], [4.313, 8.902, 7.592], [8.168, 8.371, 5.18], [1.04, 1.747, 9.383], [0.988, 8.882, 13.936], [10.091, 8.236, 9.68], [4.19, 2.051, 7.732], [7.878, 3.098, 5.716], [5.802, 2.319, 18.414], [4.283, 4.933, 11.912], [0.143, 5.659, 18.895], [5.271, 1.005, 16.946], [0.071, 4.197, 22.559], [4.204, 3.427, 18.202], [3.572, 4.197, 22.559], [0.072, 9.446, 22.56], [8.824, 1.788, 20.55], [3.208, 0.503, 18.592], [0.232, 0.525, 18.837], [7.072, 9.445, 22.559], [5.616, 8.174, 15.079], [1.67, 7.045, 18.483], [5.504, 6.972, 18.275], [3.573, 9.446, 22.559], [-0.063, 9.662, 17.338], [5.323, 9.763, 20.74], [5.32, 1.79, 20.55], [8.823, 9.762, 20.739], [6.895, 7.202, 16.331], [10.04, 0.924, 13.64], [8.72, 6.772, 15.144], [1.821, 8.295, 22.13], [3.569, 7.006, 22.497], [1.639, 3.138, 17.648], [8.823, 3.046, 22.132], [9.991, 2.93, 15.828], [3.573, 5.631, 21.029], [7.074, 4.196, 22.56], [7.075, 7.004, 22.5], [3.574, 1.756, 22.507], [8.753, 6.908, 18.467], [1.822, 4.515, 20.741], [1.997, 3.681, 15.125], [1.207, 0.39, 16.335], [8.823, 4.51, 20.737], [5.323, 3.045, 22.133], [8.823, 8.295, 22.131], [6.934, 0.632, 18.92], [0.072, 7.004, 22.504], [3.574, 0.384, 21.034], [1.816, 7.041, 20.546], [3.569, 6.339, 18.868], [0.073, 1.755, 22.505], [5.032, 8.814, 17.288], [1.084, 1.863, 14.974], [1.274, 4.811, 13.541], [1.824, 1.793, 20.552], [1.784, 5.842, 16.78], [6.797, 9.955, 17.406], [1.822, 3.047, 22.134], [-0.128, 8.209, 18.716], [-0.436, 7.993, 16.055], [3.346, 10.201, 16.659], [5.324, 4.513, 20.742], [5.323, 7.039, 20.548], [3.338, 4.288, 16.71], [7.034, 5.813, 18.906], [3.253, 1.123, 15.178], [6.146, 10.105, 15.051], [7.074, 0.381, 21.032], [0.072, 5.632, 21.03], [8.62, 10.264, 16.51], [5.528, 6.404, 14.06], [7.072, 1.754, 22.502], [0.074, 0.383, 21.033], [-0.181, 5.87, 14.221], [7.075, 5.63, 21.03], [8.826, 7.038, 20.548], [5.322, 8.296, 22.13], [1.824, 9.767, 20.742], [7.816, 8.365, 14.225], [0.212, 4.495, 17.096], [9.111, 5.684, 16.896], [8.127, 3.132, 15.735], [3.602, 8.638, 15.225], [4.101, 6.412, 12.914], [4.791, 3.6, 15.321], [7.323, 8.388, 18.531], [2.646, 6.208, 14.031], [5.278, 1.646, 14.963], [8.2, 10.378, 14.522], [3.651, 2.316, 12.511], [7.354, 1.776, 14.752], [1.565, 5.185, 11.647], [1.727, 1.628, 18.661], [5.913, 5.099, 15.342], [7.179, 3.115, 17.324], [1.749, 7.655, 15.244], [7.656, 4.781, 14.963], [4.796, 5.808, 16.697]]}, "run_times": ["melt and quench of 2 cells with the learned potential PET-MAD, 64 runs (164 atoms): 2,582 to 6,351 s each on 4 vCPUs (AMD EPYC, Intel Xeon).", "r²SCAN relaxation, 127 runs (164 atoms): 113 to 1,102 s each on 16 vCPUs (AMD EPYC, Intel Xeon).", "HSE06 single point, 4 runs (164 atoms): 692 to 893 s each on 16 vCPUs (AMD EPYC, Intel Xeon)."]}